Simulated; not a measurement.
{"formula": "LaSnF7", "space_group": "P2_1", "property": "piezoelectric response", "method": {"name": "r²SCAN, from the Berry phases and stresses of strained cells, the Born charges and the vibrations at Γ, at 0 K", "program": "dft", "known_error": "In our tests of r²SCAN on three crystals like wurtzite, d₃₃ was 2 to 20% from the measured one, and a soft crystal's coefficients, or those whose electrons' and atoms' parts largely cancel, can be much further off."}, "notes": ["The coefficients are the independent ones of one domain, in Voigt's notation, with x along a and y in the plane of a and b. e is for a held strain, and d for a free crystal. Both change sign in the inverted crystal.", "The values leave out spin–orbit coupling.", "The remaining notes are on the crystal's structure and ground state.", "The gap of a halide in r²SCAN is typically 25 to 35% too narrow, by our tests."], "caution": "Some of these results are doubtful; see the notes after them.", "values": {"largest_longitudinal_e_C_per_m2": 0.32, "largest_longitudinal_d_pC_per_N": null, "largest_shear_d_pC_per_N": 9.8, "size_of_hydrostatic_d_pC_per_N": null, "largest_longitudinal_g_mV_m_per_N": 164, "largest_thickness_coupling_k2_percent": null, "largest_shear_thickness_coupling_k2_percent": null, "largest_clamped_film_e31f_C_per_m2": 0.21, "largest_harvesting_figure_GPa": 0.78, "e_C_per_m2": {"e14": 0.03, "e16": -0.11, "e21": -0.21, "e22": -0.32, "e23": -0.13, "e25": -0.04, "e34": 0.0, "e36": -0.07}, "d_pC_per_N": null, "elastic_constants_GPa": {"C11": 57.8, "C12": 31.5, "C13": 25.0, "C22": 38.8, "C23": 14.3, "C33": 118, "C44": 19.4, "C55": 20.0, "C66": 63.3, "C15": 9.4, "C25": 11.3, "C35": -5.3, "C46": 2.5}}, "structure": {"cell": {"a": 6.29, "b": 5.808, "c": 8.459, "beta": 102.05}, "sites": [["La", "2a", 0.1621, 0, 0.1884], ["Sn", "2a", 0.3073, 0.0106, 0.7228], ["F", "2a", 0.0609, 0.7977, 0.7123], ["F", "2a", 0.0643, 0.6709, 0.0305], ["F", "2a", 0.1113, 0.2795, 0.7077], ["F", "2a", 0.2613, 0.001, 0.4861], ["F", "2a", 0.3588, 0.021, 0.9607], ["F", "2a", 0.4524, 0.729, 0.2739], ["F", "2a", 0.4781, 0.258, 0.2609]], "relaxed_in": "r²SCAN", "starting_structure": "a guess, made by putting other elements into another crystal's structure, and relaxing or resizing it with learned potentials"}, "ground_state": {"method": "r²SCAN", "program": "dft", "energy_above_hull_meV_per_atom": 6, "magnetic_order": "none"}, "notes_on_the_results": {"notes": ["Strain coefficients, for a free crystal, as calculated but too unsure to count: d₁₄ = 1.8, d₁₆ = −1.9, d₂₁ = 1.5, d₂₂ = −10.3, d₂₃ = 0.0, d₂₅ = 3.3, d₃₄ = 0.3 and d₃₆ = −1.2 pC/N.", "The longitudinal e is largest in size along b, at −0.32 C/m². Of that, +0.06 comes from the electrons with the atoms held, and −0.38 from the atoms' shifts.", "The coupling k² of a plate's longitudinal thickness vibration is too unsure to count as a result, since a strain or a vibration is so soft that a small error in its stiffness would change it by more than a quarter. A shear thickness vibration's k² is too unsure to count as a result, since a small error in the forces would change it by more than a quarter.", "In a film that its substrate holds in the plane, the transverse coefficient e₃₁,f, which is the charge on its faces for a stretch in the plane, is up to 0.21 C/m² in size, with the film's normal along (x, y, z) = (0.72, 0.70, 0.06). With that normal, e₃₁,f is −0.21 C/m² for a stretch along (x, y, z) = (−0.68, 0.72, −0.14), against −0.07 for one across that. Of the −0.21, +0.06 comes from the electrons with the atoms held, and −0.27 from the atoms' shifts. The harvesting figure e₃₁,f²/ε is up to 0.78 GPa, with the normal along (x, y, z) = (0.72, 0.69, 0.07), where the film's relative permittivity is 6.7.", "The strain coefficients d are too unsure to count one by one, since together they would change by more than a quarter with C₁₁, C₂₂, … C₆₆ each 1 GPa stiffer and the vibrations stiffer by their likely error. Most of that change comes from the vibrations, the lowest of which is at 37 cm⁻¹. So stiffened, the largest longitudinal d would be 7.7 pC/N. A plate's largest voltage coefficient g is less sensitive, and is 164 mV m/N in size, with the field along b. The largest shear coefficient is less sensitive, and is 9.8 pC/N in size, with the field along (x, y, z) = (0.50, 0.81, 0.31). The hydrostatic coefficient is too unsure to count as a result, since a small error in the forces would change it by more than a quarter. For a field along the polar axis, in whichever sense gives the larger result, the least of the three principal strain coefficients is −2.6 pC/N.", "Those oversensitive figures came out as follows: the longitudinal k² 4.1%, the shear k² 2.9%, the largest longitudinal d 10.3 pC/N and the hydrostatic coefficient 8.8 pC/N.", "The remaining notes are on the crystal's structure and ground state.", "The crystal lies 6 meV per atom above another structure of this formula, one from the Materials Project in space group P2_1/c."]}, "run_times": {"this_property": ["r²SCAN DFPT Γ-point phonons, permittivity and Born charges with their ground state (18 atoms, 36 k-points, further k-points of its own for the field's response): 45 s on 16 vCPUs (AMD EPYC).", "r²SCAN single point with Berry-phase polarisation, 5 runs (18 atoms, 60 k-points): 15 to 24 s each on 4 vCPUs, summing to 1.7 min.", "r²SCAN single point with Berry-phase polarisation, 4 runs (18 atoms, 60 k-points): 8 to 9 s each on 16 vCPUs (AMD EPYC), summing to 35 s.", "Together these used 28 vCPU-minutes."]}}